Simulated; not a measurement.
{"series": "Core levels of the products of the adsorption of SiH2I2 on the bare (110) faces of zinc-blende semiconductors", "what_changes": "the compound", "about": "These values are gathered from the members' own records, and the series may have further members that aren't given here. A pair of members is compared in the methods that have both. The methods disagree on it if two put it in opposite orders, each by more than any stated margin, and it's otherwise too close to tell if one is within that margin. Signs are counted likewise. A percentage is null where the mean size is within the margin. Agreement between methods doesn't show that they're right.", "quantities": [{"quantity": "Si 2p3/2 binding energy from the clean face's vacuum level, in eV", "methods_and_checks": ["Plane-wave PAW DFT in VASP 6.6.1, as the difference of total energies with and without a core hole, corrected on a surface for the hole's periodic images. Each functional takes the same structure, which r²SCAN+rVV10 in our DFT code relaxed, mostly from a learned potential's proposal. Each element's binding energies are tied to one measured line, so the functionals' agreement on their size shows little, and it's their changes between members that test them. The runs have a frozen core, and on our test molecules r²SCAN's 2p shifts of Al, Si, P and S were on average 6 to 7% larger than all-electron PySCF's, by up to 0.6 eV, and some metals' were off by as large a share or more. A small shift whose initial- and final-state parts nearly cancel can be off by a larger one. A member with unlike atoms of an element gives the sort that its note names. Unless the quantity names an element, that atom can be of another element from one member to the next, as the one that binds comes first. Outside metals each face has its own zero, its vacuum level, so a change of binding energy between faces includes that of their potentials, and spectra wouldn't show it as it stands. Members can differ in their site and coverage, and their own records have the known errors."], "members": [{"member": "bare GaAs(110)", "note": "2p3/2 of Si in H2ISi, bonded to 2 H and I, and to As of the surface; its sort is unchecked against measurements", "r²SCAN": 106.17, "HSE06": 106.22, "PBEsol": 106.04}, {"member": "bare InP(110)", "note": "2p3/2 of Si in H2ISi, bonded to 2 H and I, and to P of the surface; its sort is unchecked against measurements", "r²SCAN": 106.25, "HSE06": 106.29, "PBEsol": 106.12}, {"member": "bare In₀.₅Ga₀.₅As(110)", "note": "2p3/2 of Si in H2ISi, bonded to 2 H and I, and to As of the surface; its sort is unchecked against measurements", "r²SCAN": 105.99, "HSE06": 106.04, "PBEsol": 105.87}], "agreement": {"margin": 0.1, "all methods": {"on_each_member's_sign": {"agree": 3, "disagree": 0}, "on_each_pair's_order": {"agree": 2, "disagree": 0, "too_close_to_tell": 1}}, "HSE06 against r²SCAN": {"on_each_member's_sign": {"agree": 3, "disagree": 0}, "on_each_pair's_order": {"agree": 2, "disagree": 0, "too_close_to_tell": 1}, "mean_difference": 0.0467, "mean_absolute_difference_as_percent_of_the_mean_size": 0.0, "mean_absolute_difference_in_changes_between_members_as_percent_of_their_mean_size": 3.8}, "PBEsol against r²SCAN": {"on_each_member's_sign": {"agree": 3, "disagree": 0}, "on_each_pair's_order": {"agree": 2, "disagree": 0, "too_close_to_tell": 1}, "mean_difference": -0.127, "mean_absolute_difference_as_percent_of_the_mean_size": 0.1, "mean_absolute_difference_in_changes_between_members_as_percent_of_their_mean_size": 3.8}}}, {"quantity": "shift from free SiH2I2's Si bonded to 2 H and 2 I, in eV", "methods_and_checks": ["Plane-wave PAW DFT in VASP 6.6.1, as the difference of total energies with and without a core hole, corrected on a surface for the hole's periodic images. Each functional takes the same structure, which r²SCAN+rVV10 in our DFT code relaxed, mostly from a learned potential's proposal. Each element's binding energies are tied to one measured line, so the functionals' agreement on their size shows little, and it's their changes between members that test them. The runs have a frozen core, and on our test molecules r²SCAN's 2p shifts of Al, Si, P and S were on average 6 to 7% larger than all-electron PySCF's, by up to 0.6 eV, and some metals' were off by as large a share or more. A small shift whose initial- and final-state parts nearly cancel can be off by a larger one. A member with unlike atoms of an element gives the sort that its note names. Unless the quantity names an element, that atom can be of another element from one member to the next, as the one that binds comes first. Outside metals each face has its own zero, its vacuum level, so a change of binding energy between faces includes that of their potentials, and spectra wouldn't show it as it stands. Members can differ in their site and coverage, and their own records have the known errors."], "members": [{"member": "bare GaAs(110)", "note": "2p3/2 of Si in H2ISi, bonded to 2 H and I, and to As of the surface; counted from free SiH2I2's Si bonded to 2 H and 2 I; its sort is unchecked against measurements", "r²SCAN": -1.85, "HSE06": -1.86, "PBEsol": -1.92}, {"member": "bare InP(110)", "note": "2p3/2 of Si in H2ISi, bonded to 2 H and I, and to P of the surface; counted from free SiH2I2's Si bonded to 2 H and 2 I; its sort is unchecked against measurements", "r²SCAN": -1.78, "HSE06": -1.78, "PBEsol": -1.84}, {"member": "bare In₀.₅Ga₀.₅As(110)", "note": "2p3/2 of Si in H2ISi, bonded to 2 H and I, and to As of the surface; counted from free SiH2I2's Si bonded to 2 H and 2 I; its sort is unchecked against measurements", "r²SCAN": -2.03, "HSE06": -2.03, "PBEsol": -2.1}], "agreement": {"margin": 0.1, "all methods": {"on_each_member's_sign": {"agree": 3, "disagree": 0}, "on_each_pair's_order": {"agree": 2, "disagree": 0, "too_close_to_tell": 1}}, "HSE06 against r²SCAN": {"on_each_member's_sign": {"agree": 3, "disagree": 0}, "on_each_pair's_order": {"agree": 2, "disagree": 0, "too_close_to_tell": 1}, "mean_difference": -0.00333, "mean_absolute_difference_as_percent_of_the_mean_size": 0.2, "mean_absolute_difference_in_changes_between_members_as_percent_of_their_mean_size": 4.0}, "PBEsol against r²SCAN": {"on_each_member's_sign": {"agree": 3, "disagree": 0}, "on_each_pair's_order": {"agree": 2, "disagree": 0, "too_close_to_tell": 1}, "mean_difference": -0.0667, "mean_absolute_difference_as_percent_of_the_mean_size": 3.5, "mean_absolute_difference_in_changes_between_members_as_percent_of_their_mean_size": 4.0}}}, {"quantity": "I 3d5/2 binding energy from the clean face's vacuum level, in eV", "methods_and_checks": ["Plane-wave PAW DFT in VASP 6.6.1, as the difference of total energies with and without a core hole, corrected on a surface for the hole's periodic images. Each functional takes the same structure, which r²SCAN+rVV10 in our DFT code relaxed, mostly from a learned potential's proposal. Each element's binding energies are tied to one measured line, so the functionals' agreement on their size shows little, and it's their changes between members that test them. The runs have a frozen core, and on our test molecules r²SCAN's 2p shifts of Al, Si, P and S were on average 6 to 7% larger than all-electron PySCF's, by up to 0.6 eV, and some metals' were off by as large a share or more. A small shift whose initial- and final-state parts nearly cancel can be off by a larger one. A member with unlike atoms of an element gives the sort that its note names. Unless the quantity names an element, that atom can be of another element from one member to the next, as the one that binds comes first. Outside metals each face has its own zero, its vacuum level, so a change of binding energy between faces includes that of their potentials, and spectra wouldn't show it as it stands. Members can differ in their site and coverage, and their own records have the known errors."], "members": [{"member": "bare GaAs(110)", "note": "3d5/2 of I, bonded to Ga of the surface; its sort is unchecked against measurements", "r²SCAN": 623.91, "HSE06": 623.87, "PBEsol": 623.94}, {"member": "bare InP(110)", "note": "3d5/2 of I in H2ISi, bonded to Si, and to In of the surface; its sort is unchecked against measurements", "r²SCAN": 625.49, "HSE06": 625.46, "PBEsol": 625.44}, {"member": "bare In₀.₅Ga₀.₅As(110)", "note": "3d5/2 of I, bonded to In of the surface; its sort is unchecked against measurements", "r²SCAN": 623.75, "HSE06": 623.73, "PBEsol": 623.78}], "agreement": {"margin": 0.1, "all methods": {"on_each_member's_sign": {"agree": 3, "disagree": 0}, "on_each_pair's_order": {"agree": 3, "disagree": 0}}, "HSE06 against r²SCAN": {"on_each_member's_sign": {"agree": 3, "disagree": 0}, "on_each_pair's_order": {"agree": 3, "disagree": 0}, "mean_difference": -0.03, "mean_absolute_difference_as_percent_of_the_mean_size": 0.0, "mean_absolute_difference_in_changes_between_members_as_percent_of_their_mean_size": 1.1}, "PBEsol against r²SCAN": {"on_each_member's_sign": {"agree": 3, "disagree": 0}, "on_each_pair's_order": {"agree": 3, "disagree": 0}, "mean_difference": 0.00333, "mean_absolute_difference_as_percent_of_the_mean_size": 0.0, "mean_absolute_difference_in_changes_between_members_as_percent_of_their_mean_size": 4.6}}}, {"quantity": "shift from free SiH2I2's I bonded to Si, in eV", "methods_and_checks": ["Plane-wave PAW DFT in VASP 6.6.1, as the difference of total energies with and without a core hole, corrected on a surface for the hole's periodic images. Each functional takes the same structure, which r²SCAN+rVV10 in our DFT code relaxed, mostly from a learned potential's proposal. Each element's binding energies are tied to one measured line, so the functionals' agreement on their size shows little, and it's their changes between members that test them. The runs have a frozen core, and on our test molecules r²SCAN's 2p shifts of Al, Si, P and S were on average 6 to 7% larger than all-electron PySCF's, by up to 0.6 eV, and some metals' were off by as large a share or more. A small shift whose initial- and final-state parts nearly cancel can be off by a larger one. A member with unlike atoms of an element gives the sort that its note names. Unless the quantity names an element, that atom can be of another element from one member to the next, as the one that binds comes first. Outside metals each face has its own zero, its vacuum level, so a change of binding energy between faces includes that of their potentials, and spectra wouldn't show it as it stands. Members can differ in their site and coverage, and their own records have the known errors."], "members": [{"member": "bare GaAs(110)", "note": "3d5/2 of I, bonded to Ga of the surface; counted from free SiH2I2's I bonded to Si; its sort is unchecked against measurements", "r²SCAN": -2.73, "HSE06": -2.77, "PBEsol": -2.7}, {"member": "bare InP(110)", "note": "3d5/2 of I in H2ISi, bonded to Si, and to In of the surface; counted from free SiH2I2's I bonded to Si; its sort is unchecked against measurements", "r²SCAN": -1.15, "HSE06": -1.18, "PBEsol": -1.21}, {"member": "bare In₀.₅Ga₀.₅As(110)", "note": "3d5/2 of I, bonded to In of the surface; counted from free SiH2I2's I bonded to Si; its sort is unchecked against measurements", "r²SCAN": -2.89, "HSE06": -2.92, "PBEsol": -2.87}], "agreement": {"margin": 0.1, "all methods": {"on_each_member's_sign": {"agree": 3, "disagree": 0}, "on_each_pair's_order": {"agree": 3, "disagree": 0}}, "HSE06 against r²SCAN": {"on_each_member's_sign": {"agree": 3, "disagree": 0}, "on_each_pair's_order": {"agree": 3, "disagree": 0}, "mean_difference": -0.0333, "mean_absolute_difference_as_percent_of_the_mean_size": 1.5, "mean_absolute_difference_in_changes_between_members_as_percent_of_their_mean_size": 0.6}, "PBEsol against r²SCAN": {"on_each_member's_sign": {"agree": 3, "disagree": 0}, "on_each_pair's_order": {"agree": 3, "disagree": 0}, "mean_difference": -0.00333, "mean_absolute_difference_as_percent_of_the_mean_size": 1.6, "mean_absolute_difference_in_changes_between_members_as_percent_of_their_mean_size": 5.2}}}, {"quantity": "shift from the substrate's own line, of a surface atom that the species has changed, in eV", "methods_and_checks": ["Plane-wave PAW DFT in VASP 6.6.1, as the difference of total energies with and without a core hole, corrected on a surface for the hole's periodic images. Each functional takes the same structure, which r²SCAN+rVV10 in our DFT code relaxed, mostly from a learned potential's proposal. Each element's binding energies are tied to one measured line, so the functionals' agreement on their size shows little, and it's their changes between members that test them. The runs have a frozen core, and on our test molecules r²SCAN's 2p shifts of Al, Si, P and S were on average 6 to 7% larger than all-electron PySCF's, by up to 0.6 eV, and some metals' were off by as large a share or more. A small shift whose initial- and final-state parts nearly cancel can be off by a larger one. A member with unlike atoms of an element gives the sort that its note names. Unless the quantity names an element, that atom can be of another element from one member to the next, as the one that binds comes first. Outside metals each face has its own zero, its vacuum level, so a change of binding energy between faces includes that of their potentials, and spectra wouldn't show it as it stands. Members can differ in their site and coverage, and their own records have the known errors."], "members": [{"member": "bare GaAs(110)", "note": "2p3/2 of surface Ga bonded to 3 As, and to I of the species; its sort is unchecked against measurements", "r²SCAN": 0.19, "HSE06": 0.2, "PBEsol": 0.19}, {"member": "bare InP(110)", "note": "3d5/2 of surface In bonded to 3 P, and to I of the species; its sort is unchecked against measurements", "r²SCAN": 0.13, "HSE06": 0.13, "PBEsol": 0.13}, {"member": "bare In₀.₅Ga₀.₅As(110)", "note": "3d5/2 of surface In bonded to 3 As, and to I of the species; its sort is unchecked against measurements", "r²SCAN": 0.22, "HSE06": 0.23, "PBEsol": 0.2}], "agreement": {"margin": 0.1, "all methods": {"on_each_member's_sign": {"agree": 3, "disagree": 0}, "on_each_pair's_order": {"agree": 0, "disagree": 0, "too_close_to_tell": 3}}, "HSE06 against r²SCAN": {"on_each_member's_sign": {"agree": 3, "disagree": 0}, "on_each_pair's_order": {"agree": 0, "disagree": 0, "too_close_to_tell": 3}, "mean_difference": 0.00667, "mean_absolute_difference_as_percent_of_the_mean_size": 3.7, "mean_absolute_difference_in_changes_between_members_as_percent_of_their_mean_size": null}, "PBEsol against r²SCAN": {"on_each_member's_sign": {"agree": 3, "disagree": 0}, "on_each_pair's_order": {"agree": 0, "disagree": 0, "too_close_to_tell": 3}, "mean_difference": -0.00667, "mean_absolute_difference_as_percent_of_the_mean_size": 3.7, "mean_absolute_difference_in_changes_between_members_as_percent_of_their_mean_size": null}}}]}